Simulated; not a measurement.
{"formula": "LaIClF", "space_group": "R3m", "property": "spin–orbit splittings at the band edges", "method": {"name": "r²SCAN with spin–orbit coupling", "program": "dft", "known_error": "In our tests on 11 semiconductors with no atom heavier than tellurium, r²SCAN's split-off energies were typically 5% under the measured ones (in Carrier and Wei, arXiv:cond-mat/0403409), while its gaps are usually too narrow, and its spin splittings have had only one test against measurement (Sakano et al., arXiv:1205.3005)."}, "notes": ["The bands, and so the gap, were made self-consistent with spin–orbit coupling, with no atom moved.", "Coordinates of k are in the reciprocal axes of the conventional cell.", "The remaining notes are on the crystal's structure and ground state.", "The gap of a halide in r²SCAN+rVV10 is typically 25 to 35% too narrow, by our tests.", "With spin–orbit coupling a gap in r²SCAN+rVV10 is usually too narrow, so it needn't be nearer the real one than the gap without."], "caution": "Some of these results are doubtful; see the notes after them.", "values": {"r²SCAN_gap_without_the_coupling_eV": 3.32, "r²SCAN_gap_with_the_coupling_eV": 2.98, "valence_top_at": "Γ", "conduction_bottom_at": "near k = (0, 0.06, 1.44)", "valence_spin_splitting_meV": 0, "valence_spin_splitting_coefficient_α_eV_Å": "under 0.05", "conduction_spin_splitting_meV": 47, "conduction_spin_splitting_coefficient_α_eV_Å": 0.27}, "structure": {"cell": {"a": 4.226, "c": 21.346}, "sites": [["La", "3a", 0, 0, 0], ["I", "3a", 0, 0, 0.4396], ["Cl", "3a", 0, 0, 0.2533], ["F", "3a", 0, 0, 0.6661]], "relaxed_in": "r²SCAN+rVV10", "starting_structure": "a calculated one from the Alexandria database"}, "ground_state": {"method": "r²SCAN+rVV10", "program": "dft", "energy_above_hull_meV_per_atom": 23, "magnetic_order": "none"}, "notes_on_the_results": {"notes": ["Without the coupling, the valence edge at Γ has three levels within 608 meV. With it, the second pair of levels there lies 379 meV lower than the first, and the third 1.27 eV lower. The closest fit to one threefold level has a split-off energy of 934 meV. That doesn't count as a value, since levels so far apart may be unrelated, and fit by chance.", "Without the coupling, the conduction edge isn't a threefold level that lies clear of the other bands, so it gets no split-off energy.", "Spins at the valence edge: the band's two branches lie within 1 meV of each other. Near Γ they have no splitting that is linear in k, or one with a coefficient under 0.05 eV Å.", "Spins at the conduction edge: the band's two branches lie 47 meV apart. The edge lies 0.097 Å⁻¹ from the zone-boundary point k = (0, 0, 1.5), where time reversal makes them meet, and 12 meV lower than the band there. Near that point they part by 2αk, with a linear coefficient α of 0.27 eV Å across [0 0 1] and next to nothing along it. The spins circle round the point at right angles to k, in Rashba's pattern. Their component along any one axis makes up at most 50% of their squared length, with each direction of k weighted by its splitting squared. Rashba's pattern makes up 100% of the spins' squared length, with the same weights."]}, "run_times": {"this_property": ["r²SCAN single point, 2 runs (4 atoms): 6 s (108 k-points) and 11 s (392 k-points) on 4 vCPUs (Intel Xeon).", "r²SCAN single point with band energies, 2 runs (4 atoms, 108 k-points): 8 s (bands at 13 k-points) and 15 s (bands at 68 k-points) on 4 vCPUs (Intel Xeon).", "r²SCAN+SOC single point with band energies (4 atoms, 108 k-points, with a search for the band edges over many further k-points): 12 s on 16 vCPUs (Intel Xeon).", "Together these used 5.9 vCPU-minutes."]}}